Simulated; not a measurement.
{"formula": "YPd7Au4", "space_group": "P-1", "property": "Mössbauer parameters", "of": {"nucleus": "197Au"}, "method": {"name": "r²SCAN", "program": "dft", "known_error": "Those of linear gold(I) were 11 to 38% too small, and those of square-planar gold(III) up to 1.9 mm/s off, most of all where the measured one is near zero."}, "notes": ["Spin–orbit coupling is left out, which can move the gradients at and beside Au. In our tests it moved some heavy elements' by next to nothing, and Bi's in Bi₂Se₃ by over half."], "caution": "Some of these results are doubtful; see the notes after them.", "values": {"sites": {"Au1": {"isomer_shift_mm_per_s": null, "quadrupole_splitting_mm_per_s": 1.01, "Vzz_1e21_V_per_m2": 9.39, "asymmetry": 0.28, "Vzz_axis": "along its bonds to Pd and Y"}, "Au2": {"isomer_shift_mm_per_s": null, "quadrupole_splitting_mm_per_s": -0.15}}}, "structure": {"cell": {"a": 4.952, "b": 5.708, "c": 7.612, "alpha": 101.85, "beta": 109.25, "gamma": 90.32}, "sites": [["Y", "1a", 0, 0, 0], ["Pd", "1c", 0, 0.5, 0], ["Pd", "2i", 0.0004, 0.669, 0.6685], ["Pd", "2i", 0.496, 0.9191, 0.6676], ["Pd", "2i", 0.4996, 0.7456, 0.9998], ["Au", "2i", 0.0036, 0.1727, 0.6638], ["Au", "2i", 0.4947, 0.5774, 0.3298]], "relaxed_in": "r²SCAN", "starting_structure": "a calculated one from the Alexandria database"}, "ground_state": {"method": "r²SCAN", "program": "dft", "energy_above_hull_meV_per_atom": 13, "magnetic_order": "none"}, "notes_on_the_results": {"notes": ["The parameters are for atoms at rest. Velocities are for the γ ray of 77.3 keV. The splitting has the sign of eQVzz, for the ground level's tabulated quadrupole moment Q of +547 mb (Stone, IAEA, INDC(NDS)-0833, 2021). A site's number counts its element's sites in the structure's order.", "At Au1 the isomer shift comes out as +1.26 mm/s.", "At Au1, a coarser mesh of k-points changes the quadrupole splitting by 0.06 mm/s.", "At Au2 the isomer shift comes out as +0.56 mm/s.", "At Au2, a coarser mesh of k-points changes the quadrupole splitting by 0.06 mm/s.", "So its gradient, in 10²¹ V/m², isn't given as a value: Vzz = −1.42 at 49° to its shortest bond (to Pd) and η = 0.08.", "By Löwdin's projections in the DFT code, Au1's d orbitals hold 9.71 electrons, and dxy + dx²−y² − (dxz + dyz)/2 − dz² is +0.03, with z along the axis of Vzz; Au2's d orbitals hold 9.72 electrons, and dxy + dx²−y² − (dxz + dyz)/2 − dz² is 0.00, with z along the axis of Vzz. These counts move charge from anions to cations, so they compare only between sites with like neighbours, and to about 0.03 electron. A positive imbalance makes Vzz more positive, but uneven p orbitals, which aren't counted, often outweigh it.", "The isomer shift is against a source in Pt, from the density at the nucleus by a straight line that is fitted to the measured shifts of 12 sites. It misses those by nearly a fifth of their range, so the shift isn't given as a value."]}, "run_times": {"this_property": ["r²SCAN single point with electric field gradients (12 atoms, 1,056 k-points): 1.9 min on 16 vCPUs (Intel Xeon).", "r²SCAN single point with electric field gradients on a coarser k-mesh as a check (12 atoms, 480 k-points): 23 s on 16 vCPUs (Intel Xeon).", "r²SCAN single point (12 atoms, 480 k-points): 41 s on 16 vCPUs (AMD EPYC).", "Together these used 47 vCPU-minutes."]}}